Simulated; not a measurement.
{"formula": "LiGeSbO5", "space_group": "C2/c", "property": "lattice thermal conductivity", "of": {"temperature_K": 300}, "method": {"name": "harmonic phonons by finite displacements in r²SCAN", "program": "Our DFT code for the forces and phonopy 4.13 for the interpolation, with our own scripts for the force constants and sums", "known_error": "In our tests of r²SCAN, 11 of 136 crystals with a measured structure had an imaginary mode, and in 7 crystals whose lowest mode was at 20i to 73i cm⁻¹, VASP's lay within 9 cm⁻¹ of it."}, "notes": ["The values leave out spin–orbit coupling.", "The remaining notes are on the crystal's structure and ground state.", "The gap in r²SCAN is typically 20 to 30% too narrow, by our tests."], "caution": "Some of these results are doubtful; see the notes after them.", "structure": {"cell": {"a": 6.359, "b": 8.893, "c": 7.223, "beta": 113.95}, "sites": [["Li", "4e", 0, 0.3089, 0.25], ["Ge", "4e", 0, 0.6926, 0.25], ["Sb", "4a", 0, 0, 0], ["O", "4e", 0, 0.0875, 0.25], ["O", "8f", 0.1389, 0.1929, 0.6347], ["O", "8f", 0.187, 0.4256, 0.9367]], "relaxed_in": "r²SCAN", "starting_structure": "a calculated one from the Alexandria database"}, "values": {"conductivity_W_per_m_K": null}, "ground_state": {"method": "r²SCAN", "program": "our DFT code", "energy_above_hull_meV_per_atom": 24, "magnetic_order": "none"}, "notes_on_the_results": {"notes": ["No conductivity was calculated, since the Boltzmann equation needs every phonon to be real.", "There are imaginary modes at 2 of the 6 wavevectors that were calculated. The lowest calculated mode is 103i cm⁻¹ at Γ. It has 61% of its kinetic energy on O and 33% on Li. Li moves furthest. So the crystal would distort at 0 K, unless zero-point motion prevents it. Heat can make such a structure stable, which harmonic phonons can't show."]}, "run_times": {"this_property": ["Our DFT code, r²SCAN single point, 31 runs (16 atoms, 96 k-points): 24 to 44 s each on 4 vCPUs (Intel Xeon), summing to 17 min.", "Our DFT code, r²SCAN single point, 91 runs (32 atoms, 48 k-points): 7 to 59 s each on 16 vCPUs, summing to 31 min.", "Our DFT code, r²SCAN DFPT permittivity and Born charges with their ground state (16 atoms, 48 k-points, further k-points of its own for the field's response): 8 s on 16 vCPUs (AMD EPYC).", "phonopy, phonon spectrum and thermal properties from given force constants (16 atoms): 5 s on 4 vCPUs (AMD EPYC).", "phonopy, phonon density of states from given force constants (16 atoms): 4 s on 4 vCPUs (AMD EPYC).", "Together these used 9.4 vCPU-hours."]}}